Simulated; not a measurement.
{"formula": "ScAuZn", "space_group": "P-6m2", "property": "plasma frequency and Fermi velocity", "method": {"name": "r²SCAN", "program": "The DFT code and BoltzTraP2 26.3.1", "known_error": "In our tests on 28 metals, its plasma frequencies missed the measured ones by 13% in the median and were mostly too high, most of all in the magnets Fe and FeSn, at 1.7 and 2.6 times the measured."}, "notes": ["BoltzTraP2 interpolated the bands from 297 irreducible k-points. The sums over the Fermi surface are at 300 K, without spin–orbit coupling. The plasma frequency is Drude's, unscreened. All electrons are taken to have one mean free path λ, which isn't calculated. Correlations that make electrons heavier are left out."], "values": {"plasma_frequency_eV": 4.67, "rms_fermi_velocity_1e5_m_per_s": 5.65, "resistivity_times_mean_free_path_1e-16_ohm_m2": 13.4, "lowest_plasma_frequency_eV": 4.24, "highest_plasma_frequency_eV": 5.43, "resistivity_times_mean_free_path_along_best_axis_1e-16_ohm_m2": 9.43, "resistivity_times_mean_free_path_along_worst_axis_1e-16_ohm_m2": 16.9}, "structure": {"cell": {"a": 4.432, "c": 3.169}, "sites": [["Sc", "1a", 0, 0, 0], ["Au", "1d", "1/3", "2/3", 0.5], ["Zn", "1f", "2/3", "1/3", 0.5]], "relaxed_in": "r²SCAN", "starting_structure": "a calculated one from the Alexandria database"}, "ground_state": {"method": "r²SCAN", "program": "dft", "energy_above_hull_meV_per_atom": 37, "magnetic_order": "none"}, "notes_on_the_results": {"notes": ["The plasma frequency is 4.24 eV in the ab plane and 5.43 along c, with a root mean square of 4.67. On their own k-mesh, these sums have 0.47 states per eV and atom at the Fermi level.", "The resistivity times λ is 16.9 × 10⁻¹⁶ Ω m² in the ab plane and 9.43 along c, with a harmonic mean of 13.4.", "The remaining notes are on the crystal's structure and ground state.", "The crystal lies 37 meV per atom above another structure of this formula, one from OQMD in space group P-62m."]}, "run_times": {"this_property": ["r²SCAN single point with band energies, 3 runs (3 atoms, 972 k-points): from 10 s (bands at 128 k-points) to 17 s (bands at 320 k-points) on 4 vCPUs (Intel Xeon), summing to 39 s.", "BoltzTraP2, band interpolation and Boltzmann transport, 2 runs (3 atoms, 4 bands): 8 s (128 irreducible k-points) and 9 s (297 irreducible k-points) on 4 vCPUs (AMD EPYC).", "Together these used 3.7 vCPU-minutes."]}}